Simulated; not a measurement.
{"formula": "GaAl3N4", "space_group": "Cm", "property": "point defect", "of": {"defect": "Mg on Al's site", "site": ["Al", "2a", 0.7503, 0, 0.0836]}, "method": {"name": "r²SCAN supercell at one k-point, searched from several starting structures in PBEsol, corrected for its size, and set against HSE06's band edges", "program": "VASP 6.6.1, with our DFT code for the band edges and the permittivity, and pydefect 0.10.1 for the correction", "known_error": "Twenty-four acceptors' levels were 0.26 eV from measured ones on average, and mostly too deep, and localised holes were up to 0.8 eV too deep; formation energies were 0.5 eV off for Schottky and Frenkel pairs, nearly all in halides, and a like calculation of neutral oxygen vacancies was 0.8 eV off."}, "notes": ["Charges from +1 to −1 were calculated, in a supercell of 64 atoms whose images lie 9.7 Å apart. There, at one mean-value k-point, away from Γ, VASP relaxed nine defect structures with PBEsol, and then, with r²SCAN, the best at each charge that the defect held. A relaxation stops, often at its first step in the second functional, once it is predicted to gain under 4 meV more in the first or 8 meV in the second, and that gain is counted. One that runs out of steps may have up to 50 meV left. The size correction (after Kumagai and Oba) uses a static permittivity of 8.1 to 9.4 by axis. Of three sites it is on the one that is lowest at a charge of −1, by 0.03 and 0.11 eV in PBEsol. Its other charges were started only there, and on another site its levels may differ.", "The remaining notes are on the crystal's structure and ground state.", "The gap in r²SCAN is typically 20 to 30% too narrow, by our tests."], "caution": "Some of these results are doubtful; see the notes after them.", "values": {"host_band_gap_eV": 4.89, "stable_charges": [0, -1], "further_charges_may_be_stable": true, "transition_levels": [{"charges": "0/-1", "above_valence_band_eV": 0.86, "below_conduction_band_eV": 4.03, "kind": "hole localised at the defect"}], "formation_energy_with_fermi_level_at_valence_band_top_eV": {"0": 2.13, "-1": 2.99}, "formation_energy_with_fermi_level_in_mid_gap_eV": 0.55, "growth_for_these_energies": {"favours_the_defect": "most", "chemical_potentials_from_elements_at_0_K_eV": {"Mg": -0.85, "Al": -2.23}, "in_equilibrium_with": ["N₂ gas at 1000 K and 1 bar", "solid GaN from the Materials Project", "solid Mg₃N₂ from the Materials Project"]}, "unpaired_electrons": {"0": 1, "-1": 0}}, "structure": {"cell": {"a": 11.437, "b": 3.125, "c": 5.41, "beta": 118.23}, "sites": [["Ga", "2a", 0, 0, 0], ["Al", "2a", 0.2479, 0, 0.5825], ["Al", "2a", 0.4992, 0, 0.4999], ["Al", "2a", 0.7503, 0, 0.0836], ["N", "2a", 0.1937, 0, 0.1936], ["N", "2a", 0.4357, 0, 0.7633], ["N", "2a", 0.6886, 0, 0.6899], ["N", "2a", 0.9389, 0, 0.2791]], "relaxed_in": "r²SCAN", "starting_structure": "an ordered model of a disordered alloy, made by putting other elements into a structure from the Materials Project or the Crystallography Open Database and relaxing it with the learned potential PET-OMat"}, "ground_state": {"method": "r²SCAN", "program": "our DFT code", "energy_above_hull_meV_per_atom": 5, "magnetic_order": "none"}, "notes_on_the_results": {"notes": ["Aligned by the mean electrostatic potential, HSE06's valence-band top lies 0.64 eV below r²SCAN's, and its conduction-band bottom 0.14 eV above r²SCAN's, whose gap is 4.12 eV with the supercell's settings. Unless it is said below, a deep level stays put while those edges move, so its depth changes by that edge's shift.", "At the level (0/−1) the hole is localised on a single N (one with 2 Al, 1 Ga and 1 Mg neighbours). Its energy is taken from the orbital that it empties, in the distorted cell with that orbital filled, since r²SCAN would spread it out, and moves with the valence-band top from r²SCAN to HSE06. In our tests holes that spread this far over their neighbours came out 0.2 to 0.3 eV too deep in a cell of the usual size. It isn't known whether the defect can turn positive, since no starting structure put a second hole into the first one's distortion.", "At a charge of −1, it has 4 N at 2.03 Å, where Al had 4 N at 1.90 Å. At a charge of 0 the defect has the localised hole. 54% of its orbital is on one N. The N's 2 bonds to Al, of 1.84 Å, lengthen by 0.05 Å, its bond to Ga, of 1.92 Å, lengthens by 0.04 Å, and its bond to Mg, of 2.02 Å, lengthens by 0.13 Å.", "These energies put the crystal 5 meV per atom above its competing phases of other formulas, which is within the functional's error, so it is taken as level with them, which narrows the chemical potentials' range or fixes them.", "The following capture's numbers are only for information, and aren't settled, since the carrier is loosely trapped, and in GaN such a one's emission came out 0.8 eV too low. At a charge of 0 the defect can capture an electron from the conduction-band bottom, which frees 4.03 eV. The atoms then move, by 1.0 amu^½ Å in mass-weighted distance, and give 0.58 eV to phonons, so the emission peaks at 3.45 eV. Of that relaxation, 0.22 eV is the correction for the cell's size, mostly for the ions' polarisation beyond it. The motion and its forces are only those within the cell. By the forces that set off that motion, the phonons' mean energy is 72 meV, and so the Huang–Rhys factor is 8.0. That makes the band 0.48 eV wide at half its height in the cold, and 0.51 eV at 300 K. The two states' parabolas cross 5.2 eV up, which is the classical barrier to capture without light. Any error in HSE06's gap passes into these energies.", "With the Fermi level at the valence-band top, the formation energy is 4.42 eV at a charge of +1. By these runs that charge is never stable, and in a larger cell the defect may not keep it.", "N₂ is taken as no richer than at 1000 K and 1 bar, and all else is at 0 K. With the Fermi level less than 1.90 eV below the conduction-band bottom its energy is below zero, so it would form until it had pushed the Fermi level back.", "Only the nearest neighbours are listed, so longer bonds may be left out. HSE06 often makes so wide a gap too narrow, by a few tenths of an eV or, in the widest, by over 2 eV, so levels may lie further from one edge or both than is given, and one just inside the true gap may be missed. The edges' error also passes into the formation energies of charged states, and of those with a shallow or localised carrier.", "Another form of this crystal is 3 meV per atom lower, so this one may be unstable to a distortion that this supercell can't hold."]}, "run_times": {"this_property": ["Our DFT code, r²SCAN single point (8 atoms, 120 k-points): 4 s on 4 vCPUs (Intel Xeon 6975P-C).", "Our DFT code, HSE06 single point (8 atoms, 72 k-points): 10 s on 16 vCPUs (AMD EPYC).", "Our DFT code, r²SCAN single point with band energies (8 atoms, 243 k-points, bands at 4 k-points): 7 s on 4 vCPUs (AMD EPYC 9R45).", "Our DFT code, r²SCAN DFPT Γ-point phonons, permittivity and Born charges with their ground state (8 atoms, 120 k-points, further k-points of its own for the field's response): 43 s on 4 vCPUs (Intel Xeon Platinum 8488C).", "pydefect, finite-size charge corrections, 11 runs: 2 to 3 s each on 4 vCPUs, summing to 25 s.", "Its runs, timed or not, include those on the perfect crystal, and any on an element, but not those behind its hull of competing phases."]}}